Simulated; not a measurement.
{"formula": "Rb2PbUS4", "space_group": "P2/m", "property": "magnetic ground state among collinear orders", "method": {"name": "r²SCAN+rVV10", "program": "dft", "known_error": "On compounds of Ce, Yb and the actinides in our tests, it told rightly whether a magnet has a net moment or is an antiferromagnet in 29 of 41, and gave moments to 30 of 43 that have no magnetic order. Its competing phases and elements may have used any of our builds. Put on one zero, their energies agreed within 0.13 meV per atom in nine of ten, but about one magnetic run in fifty ended in another state."}, "notes": ["The moments are spins alone, and a site's is that within a sphere whose radius is about 0.4 of its atom's shortest bond.", "A label such as S1 counts that element's sites, in the structure's order.", "The values with spin–orbit coupling rest on a further run, with no atom moved and the spins started along c. All the others leave it out. A small change in an actinide's spin doesn't show that the coupling matters little.", "A partly filled 5f shell has several states in r²SCAN, and a calculation can end in one that is up to 0.1 eV per atom above the lowest, with another gap and another ranking of the magnetic orders.", "The moments on uranium are the spins alone, without the orbital moment, which opposes the spin and is usually as large or larger. The real moments on uranium, and their order, may be quite different, or they may vanish.", "r²SCAN puts the filled 5f levels of uranium too high and the empty ones too low, so the real gap may be much wider than r²SCAN's.", "With spin–orbit coupling a gap in r²SCAN+rVV10 is usually too narrow, so it needn't be nearer the real one than the gap without."], "caution": "Some of these results are doubtful; see the notes after them.", "values": {"magnetic_order": "antiferromagnetic", "kind_of_order_is_decided_in_this_method": false, "net_moment_μB_per_formula_unit": 0.0, "site_moments_μB": {"U": [1.92, -1.92], "S1": [0.05, -0.05], "S2": [0.04, -0.04]}, "with_spin_orbit": {"sizes_of_spin_moments_μB": {"U": 1.8}}, "without_it_on_the_same_k_points": {"sizes_of_spin_moments_μB": {"U": 1.92}}, "list_of_orders": [{"order": "the ground state's order (spins opposed in none of the U–U pairs at 4.19 Å, all at 7.33 Å and none at 7.89 Å)", "energy_meV_per_magnetic_atom": -0.6}, {"order": "spins opposed in none of the U–U pairs at 4.19 Å, all at 7.33 Å and all at 7.89 Å", "energy_meV_per_magnetic_atom": -0.6}, {"order": "parallel spins", "energy_meV_per_magnetic_atom": 0}, {"order": "spins opposed in none of the U–U pairs at 4.19 Å, none at 7.33 Å and all at 7.89 Å", "energy_meV_per_magnetic_atom": 0.0}, {"order": "spins opposed in all of the U–U pairs at 4.19 Å, all at 7.33 Å and none at 7.89 Å", "energy_meV_per_magnetic_atom": 11.5}]}, "structure": {"cell": {"a": 7.327, "b": 4.194, "c": 7.891, "beta": 107.41}, "sites": [["Rb", "1a", 0, 0, 0], ["Rb", "1e", 0.5, 0.5, 0], ["Pb", "1f", 0, 0.5, 0.5], ["U", "1g", 0.5, 0, 0.5], ["S", "2m", 0.2623, 0, 0.6996], ["S", "2n", 0.2873, 0.5, 0.3047]], "relaxed_in": "r²SCAN+rVV10", "starting_structure": "a calculated one from the Alexandria database"}, "ground_state": {"method": "r²SCAN+rVV10", "program": "dft", "energy_above_hull_meV_per_atom": 0}, "notes_on_the_results": {"notes": ["By their coarse meshes of k-points, the list's energies can be several meV off.", "The magnetic order is undecided, since the lowest states are too close to rank with confidence. One of them has a net moment of 2.0 μB per formula unit, and the values are for another. Spins are parallel out to 4.19 Å, and opposed in all of the U–U pairs at 7.33 Å and in none at 7.89 Å. The spins form alternating (100) layers, 7.0 Å apart.", "This is the lowest state found from ten collinear starts. The list's distances and energies, per U, are from rougher runs with fewer k-points, on the structure relaxed from parallel spins. With the full k-points, and relaxed only where that promised a gain, this state lies 0.6 meV per U below parallel spins. Relaxing this order promised next to no gain, so its structure is the one to which the parallel start relaxed. In the rougher runs, an opposed order at −0.6 meV per U has a gap in r²SCAN+rVV10 that is 0.06 eV wider than parallel spins'. The list leaves out further states, from +5.6 up.", "A run with spin–orbit coupling can settle in several states, so it was started both afresh and from the saved density of a run without the coupling. The start from the density gives the values with the coupling, since it ended 19 meV per uranium atom below the fresh start, which had a gap of 0.68 eV. These starts can't rule out a still lower state. Each run that read the density was on the DFT code, and its time includes a repeat of the run that saved it."]}}